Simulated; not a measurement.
{"material": "amorphous In₇₀Sn₃₀ oxide", "family": "amorphous oxide semiconductors", "design": {"base": "In", "second": "Sn", "second_percent": 30, "third": null, "third_percent": 0, "fourth": null, "fourth_percent": 0}, "nominal_atomic_percent": {"In": 26.42, "O": 62.26, "Sn": 11.32}, "method": "The learned potential PET-MAD-S 1.6 cooled 6 melts of about 98 atoms (starting temperature 3500 to 3900 K) at 85 to 260 K/ps, with its pressure corrected to DFT's, to 45% of their starting temperature, and then to 300 K in a few ps. r²SCAN+rVV10 then relaxed each glass's atoms and volume at 0 K. Springs kept the hot anions from pairing. So fast a quench leaves more disorder than a real glass has, and the composition may really crystallise or unmix. VASP then calculated the cells in r²SCAN+rVV10 at one k-point, without spin. A cell counts as relaxed if no force is over 0.15 eV/Å. A learned potential proposes how the ions follow a strain or a field, and directions in which it slides are pinned. That can leave one cell's modulus a fifth too high. The moduli are Voigt's averages, an upper bound. Neighbours are counted within 1.32 times the cation's usual distance to its three nearest anions, and their means are over the cations. The mean bond length averages each kind of bond's median. The formation energy is from the elements' crystals and molecules, whose runs had their own cutoff and k-meshes, with no correction. The electrons' responses are plain r²SCAN's. ε∞ is from our DFT code, by perturbation theory on a 3×3×3 mesh, with the cells as VASP had relaxed them. The ions' part of κ is VASP's, with Born charges from a finite field at one k-point. The spectrum is VASP's, of independent electrons on a 3×3×3 mesh, with the empty bands raised by HSE06's shift. Tauc's line is fitted where α is 30,000 to 200,000 per cm, and no gap is given where it ends well below the cells' lowest transitions. The index is at 633 nm, from our DFT code's ε∞, with that spectrum's dispersion.", "check_against_measurements": {"summary": "Against measurements on dense films and bulk glasses of oxides and oxynitrides, this method's mean error, and its root-mean-square error in a change, were: density 1% low and 5% (45 cases); Young's modulus 18% low and 21% (29 cases); index 1% high and 3% (34 cases); dielectric constant κ 3% low and 37% (76 cases); Tauc gap 13% low and 23% (31 cases, and 1 with no value). Over amorphous materials of all sorts, they were 1% high and 2% for 50 bond lengths, and 1% high and 13% for 53 coordination numbers. No formation energy or thermal conductivity was compared. Those cases had ε∞ from VASP's finite field at one k-point, so the index and κ with our DFT code's ε∞ haven't been compared with measurements.", "properties": {"density": {"bar": "met", "least_change_taken_as_resolved": "12%"}, "Young's modulus": {"bar": "missed, with an error in a change of 21% (23% among films), against a bar of 11% and 64% for predicting no change", "least_change_taken_as_resolved": "26%"}, "refractive index": {"bar": "missed, with an error in a change of 4.1% among films, against a bar of 3.5% and 19% for predicting no change", "least_change_taken_as_resolved": "7%"}, "dielectric constant κ": {"bar": "missed, with an error in a change of 37% (45% among films), against a bar of 15% and 90% for predicting no change", "least_change_taken_as_resolved": "57%"}, "mean bond length": {"bar": "missed, with an error in a change of 2.7% among films, against a bar of 2% and 22% for predicting no change", "least_change_taken_as_resolved": "4%"}, "mean coordination number": {"bar": "missed, with an error in a change of 13% (15% among films), against a bar of 10% and 69% for predicting no change", "least_change_taken_as_resolved": "17%"}}}, "density_g_per_cm3": {"mean": 6.719, "standard_error": 0.078, "cells": 6}, "youngs_modulus_gpa": {"mean": 109.768, "standard_error": 2.571, "cells": 6}, "refractive_index": {"mean": 2.18, "standard_error": 0.018, "cells": 4}, "static_dielectric_constant": {"mean": 15.493, "standard_error": 0.399, "cells": 4}, "mean_coordination": {"mean": 5.686, "standard_error": 0.043, "cells": 6}, "mean_bond_length_angstrom": {"mean": 2.13, "standard_error": 0.003, "cells": 6}, "formation_energy_ev_per_atom": {"mean": -1.767, "standard_error": 0.009, "cells": 6}, "reuss_lower_bound_on_youngs_modulus_gpa": 103.497, "neighbours": {"In": {"O": {"number": 5.679, "median_distance_angstrom": 2.162}}, "O": {"In": {"number": 2.408, "median_distance_angstrom": 2.162}, "Sn": {"number": 1.038, "median_distance_angstrom": 2.056}}, "Sn": {"O": {"number": 5.701, "median_distance_angstrom": 2.056}}}, "notes_on_the_results": {"remarks": ["5 of the 6 melts showed Bragg peaks at first, and ended amorphous only when cooled again, faster.", "HSE06's highest filled and lowest empty levels at Γ, which may be a defect's, lie 2.16, 2.23, 2.22, 1.98 eV apart in the cells. It puts the six levels on each side of the gap 1.09 eV further apart, on average, than r²SCAN does.", "No Tauc gap is given, since the fitted line ends below the cells' lowest transitions.", "The cells' own indices are 2.150, 2.161, 2.179, 2.231, and those cells' mean density is 6.769 g/cm³."]}, "run_times": ["r²SCAN response to a field in our DFT code, 4 runs (98 atoms): 30 to 32 s each on one H100."]}